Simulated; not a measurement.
{"formula": "La2W3O12", "space_group": "C2/c", "property": "orbital make-up of the electronic states", "method": {"name": "r²SCAN, with Löwdin's projections of the states", "program": "our DFT code", "known_error": "In our tests on 61 crystals, our DFT code and VASP agreed within 0.05 eV on a centre and 1 point on a share nine times in ten, but another choice of orbitals often changes a share by 10 to 60% of itself, and typically moves a centre by 0.1 eV, or by 0.3 for an early metal's d and 0.7 for a metal's p."}, "notes": ["Our DFT code projects the states on free atoms' orbitals, made orthogonal by Löwdin's method, and our own script averages over energy, so counts and shares are approximate.", "A shell's centre is the mean energy of the middle 80% of its filled states, over all its element's atoms, and its marks are the means around their 10% and 90% points. Its count includes its share of the bonds, so a formally empty shell has one too.", "What a shell has below the lowest energy that is counted, as in the 2s bands of N, O and F, is left out, so its count can be short.", "Energies are from the valence-band top, and states are counted down to −12 eV. A shell may have gaps between its marks, so its centre is a mean and needn't be a level. Weight in a distant band can pull a mark far out, and the centre too.", "The shares of the highest filled and the lowest empty state are means over any states that are degenerate with them. Those within 0.3 eV can differ, since a flatter band nearby can outweigh that state.", "The rest of the states lies in shells that aren't named, such as most elements' outer s, or in no orbital, as between the atoms. Most metals' empty p shells aren't projected on, so their neighbours' counts and shares take in part of that weight.", "The d shell of La is wide enough to take in part of the neighbours' states, so its weight in the filled states can be too high.", "The f shell of La is empty in the free atom, so its count is mixed in from other states, and its weight in the filled states depends much on the projection.", "r²SCAN puts the empty f levels of La too low, so their share of the lowest empty states can be too high.", "These states are calculated without spin–orbit coupling, which would split W 5d.", "The remaining notes are on the crystal's structure and ground state.", "In a wide-gap oxide of Ti, V, Nb, Ta, Mo or W, the gap in r²SCAN is typically 0 to 15% below the measured edge of absorption, by our tests."], "structure": {"cell": {"a": 7.902, "b": 11.844, "c": 11.719, "beta": 109.43}, "sites": [["La", "8f", 0.1815, 0.1264, 0.0959], ["W", "4e", 0, 0.882, 0.25], ["W", "8f", 0.1544, 0.3537, 0.5466], ["O", "8f", 0.0122, 0.0404, 0.8853], ["O", "8f", 0.0683, 0.3, 0.9616], ["O", "8f", 0.1178, 0.2127, 0.4265], ["O", "8f", 0.1374, 0.4613, 0.4415], ["O", "8f", 0.191, 0.2042, 0.7804], ["O", "8f", 0.2191, 0.4223, 0.6901]], "relaxed_in": "r²SCAN", "starting_structure": "a calculated one from the Materials Project"}, "values": {"filled_shells": {"La 5d": {"electrons_per_atom": 1.0, "centre_eV": -2.78, "lower_mark_eV": -4.4, "upper_mark_eV": -0.8}, "La 4f": {"electrons_per_atom": 0.2, "centre_eV": -1.79, "lower_mark_eV": -3.7, "upper_mark_eV": -0.4}, "W 5d": {"electrons_per_atom": 3.1, "centre_eV": -3.63, "lower_mark_eV": -4.5, "upper_mark_eV": -2.3}, "O 2p": {"electrons_per_atom": 4.8, "centre_eV": -1.97, "lower_mark_eV": -4.1, "upper_mark_eV": -0.3}}, "shares_within_0.3_eV_of_the_valence_band_top_percent": {"O 2p": 96, "La 5d": 1, "La 4f": 1, "W 5d": 1, "the rest": 2}, "shares_within_0.3_eV_of_the_conduction_band_bottom_percent": {"W 5d": 60, "O 2p": 21, "La 5d": 11, "La 4f": 5, "the rest": 4}, "shares_of_the_highest_filled_state_percent": {"O 2p": 97, "La 5d": 1, "the rest": 2}, "shares_of_the_lowest_empty_state_percent": {"W 5d": 59, "La 5d": 21, "O 2p": 16, "La 4f": 1, "the rest": 3}}, "ground_state": {"method": "r²SCAN", "program": "our DFT code", "energy_above_hull_meV_per_atom": 0, "magnetic_order": "none"}, "run_times": {"this_property": ["Our DFT code, r²SCAN single point with density of states (34 atoms, 48 k-points, 405-point k-mesh for the density of states): 47 s on 16 vCPUs (AMD EPYC)."]}}